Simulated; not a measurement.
{"formula": "NiPdCl6", "space_group": "P-31c", "property": "Bader charges", "method": {"name": "r²SCAN+U+rVV10 (U = 2.4 eV on Ni), with Bader's analysis of the density", "program": "our DFT code", "known_error": "In our tests on over 100 crystals, our DFT code's and VASP's mean charges of an element differed by 0.01 e in the median, and by about 0.3 e at most, in perchlorates, where our DFT code's match a calculation with all the electrons."}, "notes": ["A Bader charge is not an oxidation state: in a salt it's usually smaller, and in an alloy it also counts how the atoms share the space.", "Our own script averages the atoms' charges, and gives any maximum of the density on a bond between two like atoms of a non-metal or metalloid to those atoms.", "The remaining notes are on the crystal's structure and ground state.", "In our tests on five chlorides and bromides, the gap in r²SCAN with a U was up to 1.5 eV too narrow.", "r²SCAN+U+rVV10 can choose the wrong magnetic order, or give one to a crystal that really has none."], "values": {"mean_charges_e": {"Ni": 1.16, "Pd": 1.03, "Cl": -0.37}, "mean_basin_volumes_Å3": {"Ni": 10.0, "Pd": 12.5, "Cl": 25.4}}, "structure": {"cell": {"a": 5.991, "c": 11.254}, "sites": [["Ni", "2a", 0, 0, 0.25], ["Pd", "2c", "1/3", "2/3", 0.25], ["Cl", "12i", 0.0218, 0.342, 0.1312]], "relaxed_in": "r²SCAN+U+rVV10 (U = 2.4 eV on Ni)", "starting_structure": "a guess, made by putting other elements into another crystal's structure, and relaxing or resizing it with learned potentials"}, "ground_state": {"method": "r²SCAN+U+rVV10", "program": "our DFT code", "energy_above_hull_meV_per_atom": 0, "magnetic_order": "antiferromagnetic"}, "notes_on_the_results": {"notes": ["The remaining notes are on the crystal's structure and ground state.", "The crystal's relaxation began in space group C2/c with 16 atoms in the primitive cell, and ended within 0.03 Å of the higher symmetry of space group P-31c."]}, "run_times": {"this_property": ["Our DFT code, r²SCAN+U+rVV10 single point with Bader charges (16 atoms, 120 k-points, spin-polarised): 50 s on 16 vCPUs (AMD EPYC)."]}}